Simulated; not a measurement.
{"formula": "NbB5O10", "space_group": "P2_1/c", "property": "Bader charges", "method": {"name": "r²SCAN, with Bader's analysis of the density", "program": "our DFT code", "known_error": "In our tests on over 100 crystals, our DFT code's and VASP's mean charges of an element differed by 0.01 e in the median, and by about 0.3 e at most, in perchlorates, where our DFT code's match a calculation with all the electrons."}, "notes": ["Sites are numbered by element in the order of the structure's list, and are given only where an element's atoms differ by 0.05 e or more.", "A Bader charge is not an oxidation state: in a salt it's usually smaller, and in an alloy it also counts how the atoms share the space.", "Our own script averages the atoms' charges, and gives any maximum of the density on a bond between two like atoms of a non-metal or metalloid to those atoms.", "The remaining notes are on the crystal's structure and ground state.", "In a wide-gap oxide of Ti, V, Nb, Ta, Mo or W, the gap in r²SCAN is typically 0 to 15% below the measured edge of absorption, by our tests."], "caution": "The crystal's structure or ground state is in some doubt; see the notes after the results.", "values": {"mean_charges_e": {"Nb": 2.87, "B": 2.43, "O": -1.5}, "charges_of_unlike_sites_e": {"O1": -1.33, "O2": -1.61, "O3": -1.63, "O4": -1.33, "O5": -1.34, "O6": -1.61, "O7": -1.61, "O8": -1.62, "O9": -1.34, "O10": -1.61}, "mean_basin_volumes_Å3": {"Nb": 11.7, "B": 1.5, "O": 18.0}}, "structure": {"cell": {"a": 7.525, "b": 14.823, "c": 7.502, "beta": 87.51}, "sites": [["Nb", "4e", 0.1448, 0.1227, 0.4646], ["B", "4e", 0.2229, 0.7261, 0.9917], ["B", "4e", 0.2229, 0.0287, 0.0894], ["B", "4e", 0.223, 0.5034, 0.2858], ["B", "4e", 0.3279, 0.6181, 0.4878], ["B", "4e", 0.5277, 0.7524, 0.9802], ["O", "4e", 0.0814, 0.665, -0.0073], ["O", "4e", 0.1893, 0.6871, 0.5222], ["O", "4e", 0.1691, 0.0531, 0.923], ["O", "4e", 0.1717, 0.0867, 0.231], ["O", "4e", 0.181, 0.0261, 0.6141], ["O", "4e", 0.3092, 0.5474, 0.6227], ["O", "4e", 0.3042, 0.5818, 0.3069], ["O", "4e", 0.3914, 0.692, 0.9609], ["O", "4e", 0.3021, 0.214, 0.5106], ["O", "4e", 0.5065, 0.6587, 0.4922]], "relaxed_in": "r²SCAN", "starting_structure": "a calculated one from the Alexandria database"}, "ground_state": {"method": "r²SCAN", "program": "our DFT code", "energy_above_hull_meV_per_atom": 112, "magnetic_order": "none"}, "notes_on_the_results": {"notes": ["The basins leave out 5% of the cell, where the density is under 0.001 electrons per bohr³.", "The remaining notes are on the crystal's structure and ground state.", "The crystal's relaxation moved far from the starting structure."]}, "run_times": {"this_property": ["Our DFT code, r²SCAN single point with Bader charges (64 atoms, 48 k-points): 50 s on 16 vCPUs (AMD EPYC)."]}}